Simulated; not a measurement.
{"formula": "MnRu6Si5", "space_group": "Cmmm", "property": "magnetic moments under pressure", "method": {"name": "r²SCAN, from cells of slightly less and more volume with the shape and atoms relaxed, at 0 K", "program": "dft", "known_error": "In our tests of r²SCAN on three strongly magnetic metals, the net moment's fall with pressure was within 12% of the measured one in two of them, but three times too small in YFe₂, and in 29 crystals whose d ln m/d ln V was 1 or more, another meta-GGA found no magnetic order in half, and typically differed by a factor of two in the rest."}, "notes": ["The remaining notes are on the crystal's structure and ground state.", "r²SCAN can give a metal moments that are too large, or that the real one lacks, and can choose the wrong order."], "caution": "Some of these results are doubtful; see the notes after them.", "values": {"log_moment_slope_with_log_volume": 0.64, "hydrostatic_bulk_modulus_GPa": 268}, "structure": {"cell": {"a": 4.127, "b": 12.423, "c": 5.845}, "sites": [["Mn", "2a", 0, 0, 0], ["Ru", "4l", 0, 0.5, 0.2602], ["Ru", "8n", 0, 0.17, 0.2533], ["Si", "2d", 0, 0, 0.5], ["Si", "4i", 0, 0.3377, 0], ["Si", "4j", 0, 0.3323, 0.5]], "relaxed_in": "r²SCAN", "starting_structure": "a calculated one from the Alexandria database"}, "ground_state": {"method": "r²SCAN", "program": "dft", "energy_above_hull_meV_per_atom": 5, "magnetic_order": "antiferromagnetic"}, "notes_on_the_results": {"notes": ["With 2% less and more volume (steps of 0.02 in ln V), and the shape and atoms relaxed, in the same magnetic order, the pressure changes by +5.62 and −5.11 GPa, which is a bulk modulus of 268 GPa. Each 1% of volume changes a by 0.32%, b by 0.33% and c by 0.34%.", "The integral of the spin density's size, which is 0.39 μB per atom, changes by −1.27% when squeezed and by +1.29% when stretched, so d ln m/d ln V is 0.64.", "Its elastic constants didn't settle whether the structure is mechanically stable, and these results are for it with its symmetry kept."]}, "run_times": {"this_property": ["r²SCAN relaxation in a fixed cell, 6 runs (24 atoms, 288 k-points, spin-polarised): from 36 s (2 steps) to 59 s (4 steps) on 16 vCPUs (AMD EPYC), summing to 4.7 min."]}}